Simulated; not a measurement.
{"title": "First ligand exchange, on hydroxylated α-Al₂O₃(0001), with 15.3 bridging OH per nm²: In(acac)₃ binds at O–H and loses acac as Hacac", "sort": "first ligand exchange", "process": "Steps of this sort occur in a precursor's half-cycle of atomic layer deposition. These molecules and this surface are one of many combinations that were calculated for comparison, and need not be a working process.", "equation": "O–H* + In(acac)₃ → O–In(acac)₂* + Hacac", "notation": "A star marks what is bound to the surface. acac is acetylacetonato.", "surface": "hydroxylated α-Al₂O₃(0001), with 15.3 bridging OH per nm²", "molecules": ["In(acac)₃, tris(acetylacetonato)indium", "Hacac, acetylacetone (enol)"], "series": [{"series": "on several surfaces: In(acac)₃ binds at X–H and loses acac as Hacac", "what_changes": "the surface", "here": "hydroxylated α-Al₂O₃(0001), with 15.3 bridging OH per nm²"}, {"series": "on hydroxylated α-Al₂O₃(0001), with 15.3 bridging OH per nm²: M(acac)₃ binds at O–H and loses acac as Hacac", "what_changes": "the central atom M", "here": "In"}, {"series": "on hydroxylated α-Al₂O₃(0001), with 15.3 bridging OH per nm²: InL₃ binds at O–H and loses L as HL", "what_changes": "the ligand L", "here": "acac"}], "method": {"slab": "The slab was cut from the bulk crystal, with 4 Al–O₃–Al layers, of which the lowest is held. Each outer Al was replaced by three H. Its back is bare and relaxed. The cell has r²SCAN+rVV10's own lattice constants. For this record DFT relaxed all but the 35 held atoms of the slab's 154 (Al₄₉H₂₁O₈₄), in a periodic cell of 12.58 by 12.58 Å at 120° (1.37 nm²) that is 27.5 Å high. Any DFT that went into making the slab beforehand, as for its lattice constants, was done in our DFT code, another plane-wave PAW code.", "dft": "Plane-wave PAW DFT in VASP 6.6.1, with a cutoff of 500 eV, the Γ point alone, Gaussian smearing of 0.01 eV and a dipole correction. Each gas is one molecule in a box, at the same cutoff. The PAW datasets are VASP's Al, C_GW_new, H_GW, In_d and O_GW_new, whose projectors are applied in real space on slabs. Structures were converged on r²SCAN+rVV10's own forces, to 0.03 eV/Å unless a doubt says otherwise, by our optimiser, in which a learned potential only chooses the next point. Each energy is then a single point from a fresh start, with its total moment held at a whole number. Where a closed shell on a slab had orbitals that polarise easily, or a narrow gap, a start with opposed moments was tried too, and a triplet if that won, if the gap was narrow or, in r²SCAN+rVV10, if one atom had filled and empty levels close together. A molecule with a small gap was tried at other total moments. Other methods began from r²SCAN+rVV10's moments, and on a slab kept an open shell's total. The lowest state is given, and that search can miss a lower one. The values in HSE06-D3(BJ), rev-vdW-DF2 and RPBE are such single points on r²SCAN+rVV10's structures, and not those methods' own minima or saddles. RPBE has no dispersion term, so can put a state that dispersion binds, as it does a large adsorbed molecule, far too high. The values on a finer k-mesh are single points on the same structures. Short launches in RPBE start each run, seed its spins, and print the charges of r²SCAN+rVV10's orbitals, which they then hold still. Their energies and forces, of which VASP can warn, aren't used.", "search": "Paths were searched with the potential PET-MAD (PET-MAD-S 1.6, learned from r²SCAN without spin), with D3(BJ) added. From 28 choices of reacting atoms it relaxed 224 poses with the bonds half made, tried to climb from 32 of them to saddles, and drove the bonds from 20 other starts, and found 20 paths, repeats included. The choices were of these sorts: at an OH bonded to two Al, with that group's own hydrogen; at an OH bonded to two Al, with the proton of a neighbour, an OH bonded to two Al; at an OH bonded to two Al, with that group's own hydrogen, from a start that also touches an OH bonded to two Al. A second learned potential made 192 further searches for saddles and relaxed 200 poses of the adsorbed gas. The path that is given began as the second potential's proposal. 10 of the lowest paths were then tried in DFT. The record gives one that runs downhill from the gas if there is one, and otherwise the lowest, preferring those without side reactions. Each saddle has a negative curvature in DFT, and was followed down on both sides. A lower path, or another reaction altogether, may exist. Any barrier between the gas and the path's start wasn't searched for in DFT.", "zero_point_terms": "They are harmonic, from the vibrations of 16 atoms at and around the reacting bonds, with all the others held. Each is for r²SCAN+rVV10's own states, and needn't suit a method whose value is between others. None is given for a value whose free molecule isn't wholly among those atoms. DFT's are from central differences of 0.03 Å, which soften the turning of an X–H, so that a free H₂'s or HF's reads up to about 200i cm⁻¹. "}, "known_errors": ["This sort of step missed our check against measurements. Against 4 measured apparent activation energies, of silanes with silica's OH and of water with Al–CH₃, with zero-point terms added, r²SCAN+rVV10 was off by 0.27 eV on average (31% of their mean size), and too low in 2. On the same structures the error was 0.26 eV (30%) in HSE06-D3(BJ), 0.28 eV (33%) in rev-vdW-DF2, 0.48 eV (56%) in RPBE. Of 5 differences over 0.3 eV between those cases, r²SCAN+rVV10 had the right sign in 3, and was off by 0.45 eV (55%) on average. One reference was measured in supercritical CO₂, and one is our slope through two measured rates. No barrier of a metal precursor, or on a nitride, was checked. As a rough test of energies, one molecule's ligand exchanges in r²SCAN+rVV10 released this share of a whole cycle's measured heat, which includes the film's condensation: 72% for Al₂O₃. These checks, and any counts of repeated searches, are from calculations in our DFT code, another code. On our DFT code's structures for 81 cases, VASP's barriers and energies differed from that code's by a mean 0.016 eV in r²SCAN+rVV10 (1.4% of their mean size), by 0.009 eV or less in HSE06-D3(BJ) and RPBE (under 1%), and by 0.031 eV in rev-vdW-DF2 (3%). In the 38 quickest of 64 cases that were repeated whole, r²SCAN+rVV10's values differed by a median 0.013 eV (1%). But three of those searches ended with another path or site, and had values up to fourfold, or 1.5 eV, apart.", "In 97 random steps of this kind, searched with one potential, a second search with twice the tries found a path more than 0.1 eV lower, or one with no barrier, in 16, where barriers averaged 0.9 eV. Three slower ones hadn't ended, and neither search can find a mechanism that wasn't among its routes.", "In our DFT code, a finer k-mesh moved barriers and reaction energies by under 0.01 eV on average (under 1%), and by 0.17 eV at most.", "Energies are electronic ones, extrapolated to no smearing, with no zero-point, thermal or entropy terms and no spin–orbit coupling. They hold for this slab and coverage, and the slab's size wasn't varied for this case."], "doubts": ["Some of these results are doubtful; see the notes after them."], "reacting_bonds": {"site_and_mechanism": "at an OH bonded to two Al, with that group's own hydrogen, from a start that also touches an OH bonded to two Al", "bonds_to_form": ["H145–O158", "In155–O125"], "bonds_to_break": ["O125–H145"], "pairs_that_the_search_drew_together": ["In155–O115"], "bonds_free_to_break_or_stay": ["In155–O158", "In155–O162"]}, "outcome": "One saddle was found on the path. The path's largest rise is from the adsorbed complex to the products apart.", "values": [{"quantity": "barrier", "definition": "The energy of the saddle less that of the adsorbed complex. The path itself starts 0.15 eV above the latter, and no barrier between those two was calculated.", "eV": {"r²SCAN+rVV10": 1.32, "HSE06-D3(BJ)": 1.32, "rev-vdW-DF2": 1.27, "RPBE": 1.48, "r²SCAN+rVV10 on a finer k-mesh": 1.32}, "agreement": "The slab's 3 methods with dispersion span 0.05 eV, or 4% of r²SCAN+rVV10's value.", "zero_point_term_to_add_eV": {"r²SCAN+rVV10": -0.04}}, {"quantity": "saddle's energy from the gas", "definition": "The energy of the saddle less that of the reactants apart. It's negative where the saddle lies below the gas's level.", "eV": {"r²SCAN+rVV10": -0.61, "HSE06-D3(BJ)": -0.69, "rev-vdW-DF2": -0.45, "RPBE": 2.67, "r²SCAN+rVV10 on a finer k-mesh": -0.62}, "agreement": "The slab's 3 methods with dispersion agree on the sign, and span 0.24 eV, or 39% of r²SCAN+rVV10's value. RPBE, without dispersion, has the opposite sign to r²SCAN+rVV10."}, {"quantity": "reverse barrier", "definition": "The energy of the saddle less that of the path's end.", "eV": {"r²SCAN+rVV10": 0.28, "HSE06-D3(BJ)": 0.33, "rev-vdW-DF2": 0.31, "RPBE": 0.49, "r²SCAN+rVV10 on a finer k-mesh": 0.28}, "agreement": "The slab's 3 methods with dispersion span 0.05 eV, or 18% of r²SCAN+rVV10's value.", "zero_point_term_to_add_eV": {"r²SCAN+rVV10": -0.03}}, {"quantity": "largest rise", "definition": "Each method's own largest rise from one state to a later one, between the reactants and the products, among the states that it calculated. In r²SCAN+rVV10 it's from the adsorbed complex to the products apart.", "eV": {"r²SCAN+rVV10": 1.45, "HSE06-D3(BJ)": 1.34, "rev-vdW-DF2": 1.31, "RPBE": 2.67, "r²SCAN+rVV10 on a finer k-mesh": 1.45}, "agreement": "The slab's 3 methods with dispersion span 0.14 eV, or 10% of r²SCAN+rVV10's value."}, {"quantity": "adsorption energy", "definition": "The energy of the adsorbed complex less that of the reactants apart. It's negative where the gas binds, before it reacts. Only places near the reacting sites were searched.", "eV": {"r²SCAN+rVV10": -1.94, "HSE06-D3(BJ)": -2.01, "rev-vdW-DF2": -1.72, "RPBE": 1.19, "r²SCAN+rVV10 on a finer k-mesh": -1.94}, "agreement": "The slab's 3 methods with dispersion agree on the sign, and span 0.29 eV, or 15% of r²SCAN+rVV10's value. RPBE, without dispersion, has the opposite sign to r²SCAN+rVV10."}, {"quantity": "reaction energy", "definition": "The energy of the products apart less that of the reactants apart. It's negative where the step releases energy. The surface after was relaxed from this path's end, and may not be in its lowest form.", "eV": {"r²SCAN+rVV10": -0.48, "HSE06-D3(BJ)": -0.67, "rev-vdW-DF2": -0.41, "RPBE": 1.41, "r²SCAN+rVV10 on a finer k-mesh": -0.49}, "agreement": "The slab's 3 methods with dispersion agree on the sign, and span 0.26 eV, or 54% of r²SCAN+rVV10's value. RPBE, without dispersion, has the opposite sign to r²SCAN+rVV10."}, {"quantity": "reaction energy to the lowest product found", "definition": "The same equation's energy, to the lowest product of a separate search over sites and conformers, which a learned potential proposed and DFT relaxed. No path to that product was calculated. This case's series take this value. Its route or site, before it relaxed: with the In set on three O of the face's, in a search over the places beside its anchor. In it O114 is bonded to Al110, Al100 and In155; In155 is bonded to O114, O186, O158, O190, O162, O121 and O128.", "eV": {"r²SCAN+rVV10": -0.97, "HSE06-D3(BJ)": -1.17, "rev-vdW-DF2": -0.88, "RPBE": 1.06, "r²SCAN+rVV10 on a finer k-mesh": -0.98}, "agreement": "The slab's 3 methods with dispersion agree on the sign, and span 0.29 eV, or 30% of r²SCAN+rVV10's value. RPBE, without dispersion, has the opposite sign to r²SCAN+rVV10."}, {"quantity": "reaction energy before anything leaves", "definition": "The energy of the path's end less that of the reactants apart.", "eV": {"r²SCAN+rVV10": -0.9, "HSE06-D3(BJ)": -1.02, "rev-vdW-DF2": -0.76, "RPBE": 2.19, "r²SCAN+rVV10 on a finer k-mesh": -0.9}, "agreement": "The slab's 3 methods with dispersion agree on the sign, and span 0.26 eV, or 29% of r²SCAN+rVV10's value. RPBE, without dispersion, has the opposite sign to r²SCAN+rVV10."}, {"quantity": "desorption energy of what leaves", "definition": "The energy of the products apart less that of the path's end. It includes the surface's relaxation afterwards, and no barrier to it was searched for.", "eV": {"r²SCAN+rVV10": 0.41, "HSE06-D3(BJ)": 0.35, "rev-vdW-DF2": 0.35, "RPBE": -0.78, "r²SCAN+rVV10 on a finer k-mesh": 0.41}, "agreement": "The slab's 3 methods with dispersion agree on the sign, and span 0.06 eV, or 15% of r²SCAN+rVV10's value. RPBE, without dispersion, has the opposite sign to r²SCAN+rVV10."}], "notes": ["Where two minima follow each other on the path, the saddle between them wasn't located. They can differ in conformation or in bonding.", "No rate is given, since the barrier or the vibrations that were calculated don't support one.", "HSE06-D3(BJ)'s exact exchange is on VASP's coarser grid (PRECFOCK = Fast). "], "states": {"about": "All of these are r²SCAN+rVV10's, unless a key names another method. An atom's number is its place in the cell, and a bonded neighbour is any atom within about 1.3 times the sum of the covalent radii, which at a saddle can be a mere contact. Energies count from the surface before the step, with any arriving gas far away. An imaginary wavenumber is from DFT's curvature along a direction that the optimiser's model gave, so its size is roughly a lower limit. Stiff vibrations are the harmonic ones above 1300 cm⁻¹, of the atoms around the reacting bonds alone. A slab's gap and edges are those of the whole thin slab at its k-points, surface states and underside included, so they aren't the material's own. Where a molecule has no bound empty level, its LUMO is a state of its box. The dipole is the whole cell's, and is positive where its positive end is on top. Bader's charges are from VASP's smooth valence density, in basins that critic2 found, and in tests lay up to 0.23 e from those of our DFT code (about 6% of Si's, and 10% of H's). Bader's charges are left out where their basins were doubtful, and on a slab with covalent bonds between like atoms, where their signs can mislead. Hirshfeld's are on another scale, and are usually several times smaller. ", "in_order": [{"state": "the surface before the step", "is": "a minimum", "lengths_Å": {"O125–H145": 0.96}, "stiff_vibrations_per_cm": [3809, 3869], "bonded_neighbours_Å": {"O115": "H136 0.96, Al111 1.83, Al101 1.94", "O125": "H145 0.96, Al111 1.82, Al104 1.93", "H145": "O125 0.96"}, "bader_charges_e": {"O115": -1.45, "O125": -1.47, "H145": 0.64}, "hirshfeld_charges_e": {"O115": -0.26, "O125": -0.26, "H145": 0.16}, "gap_eV": {"r²SCAN+rVV10": 4.96, "HSE06-D3(BJ)": 5.6}, "band_edges_from_the_vacuum_eV": {"r²SCAN+rVV10": {"highest_filled": -5.57, "lowest_empty": -0.6}, "HSE06-D3(BJ)": {"highest_filled": -6.36, "lowest_empty": -0.76}}, "dipole_e_Å": 0.85}, {"state": "the arriving gas", "is": "a molecule of InC₁₅H₂₁O₆", "lengths_Å": {"In155–O158": 2.15, "In155–O162": 2.15}, "stiff_vibrations_per_cm": [1427, 1570], "bonded_neighbours_Å": {"In155": "O190 2.14, O186 2.14, O176 2.14, O172 2.15, O162 2.15, O158 2.15", "O158": "C157 1.27, In155 2.15", "O162": "C160 1.27, In155 2.15"}, "hirshfeld_charges_e": {"In155": 0.65, "O158": -0.23, "O162": -0.23}, "homo_lumo_gap_eV": {"r²SCAN+rVV10": 3.77, "HSE06-D3(BJ)": 4.59}}, {"state": "the adsorbed complex", "is": "a minimum off the path, the lowest that was found with the gas whole, which may lie at another site", "energy_eV": -1.94, "lengths_Å": {"In155–O158": 2.21, "In155–O162": 2.15, "In155–O128": 2.21, "O158–H135": 1.73}, "stiff_vibrations_per_cm": [1424, 1566, 3801, 3859], "bonded_neighbours_Å": {"O128": "H151 0.99, Al109 1.89, Al100 2.21, In155 2.21", "H135": "O114 0.97", "In155": "O162 2.15, O158 2.21, O128 2.21, O176 2.23, O186 2.23, O172 2.27, O190 2.34", "O158": "C157 1.27, In155 2.21", "O162": "C160 1.27, In155 2.15"}, "bader_charges_e": {"O128": -1.45, "H135": 0.69, "In155": 2.07, "O158": -1.22, "O162": -1.22, "sum over the atoms from the gas": -0.07}, "hirshfeld_charges_e": {"O128": -0.23, "H135": 0.11, "In155": 0.68, "O158": -0.18, "O162": -0.23}, "gap_eV": {"r²SCAN+rVV10": 3.51, "HSE06-D3(BJ)": 4.46}, "dipole_e_Å": 1.04, "other_bonds_since_the_reactants": "O128–In155 formed"}, {"state": "the path's start", "is": "a minimum", "energy_eV": -1.79, "lengths_Å": {"H145–O158": 2.01, "In155–O125": 3.45, "O125–H145": 0.97, "In155–O115": 2.22, "In155–O158": 2.26, "In155–O162": 2.28}}, {"state": "intermediate 1", "is": "a minimum", "energy_eV": -1.37, "lengths_Å": {"H145–O158": 1.79, "In155–O125": 3.01, "O125–H145": 0.97, "In155–O115": 2.22, "In155–O158": 2.15, "In155–O162": 4.43}}, {"state": "the saddle", "is": "a saddle", "energy_eV": -0.61, "lengths_Å": {"H145–O158": 1.03, "In155–O125": 2.17, "O125–H145": 1.59, "In155–O115": 2.26, "In155–O158": 2.81, "In155–O162": 4.94}, "angles_deg": {"O125–H145–O158": 142, "In155–O158–H145": 61, "H145–O125–In155": 81, "O158–In155–O125": 58, "O162–In155–O125": 67}, "stiff_vibrations_per_cm": [1394, 1643, 2681, 3588], "bonded_neighbours_Å": {"O115": "H136 0.97, Al111 1.86, Al101 2.01, In155 2.26", "O125": "Al111 1.82, Al104 2.01, In155 2.17", "H145": "O158 1.03", "In155": "O186 2.17, O125 2.17, O172 2.22, O176 2.23, O190 2.24, O115 2.26, O129 2.50", "O158": "H145 1.03, C157 1.32", "O162": "C160 1.23"}, "bader_charges_e": {"O115": -1.46, "O125": -1.49, "H145": 0.69, "In155": 2.05, "O158": -1.27, "O162": -1.2}, "hirshfeld_charges_e": {"O115": -0.24, "O125": -0.35, "H145": 0.11, "In155": 0.69, "O158": -0.12, "O162": -0.21}, "gap_eV": {"r²SCAN+rVV10": 3.31, "HSE06-D3(BJ)": 4.14}, "dipole_e_Å": 0.98, "other_bonds_since_the_reactants": "O129–In155 formed"}, {"state": "the path's end", "is": "a minimum", "energy_eV": -0.9, "lengths_Å": {"H145–O158": 1.04, "In155–O125": 2.08, "O125–H145": 2.48, "In155–O115": 2.34, "In155–O158": 3.0, "In155–O162": 4.18}, "stiff_vibrations_per_cm": [1373, 1511, 1631, 2373, 3634], "bonded_neighbours_Å": {"O115": "H136 0.97, Al111 1.85, Al101 2.01, In155 2.34", "O125": "Al111 1.80, Al104 1.92, In155 2.08", "H145": "O158 1.04", "In155": "O125 2.08, O186 2.18, O176 2.20, O172 2.22, O190 2.24, O115 2.34", "O158": "H145 1.04, C157 1.31", "O162": "C160 1.24"}, "hirshfeld_charges_e": {"O115": -0.24, "O125": -0.37, "H145": 0.12, "In155": 0.69, "O158": -0.12, "O162": -0.2}, "gap_eV": {"r²SCAN+rVV10": 3.35, "HSE06-D3(BJ)": 4.3}, "dipole_e_Å": 0.99}, {"state": "the surface after the step", "is": "a minimum", "lengths_Å": {"In155–O125": 2.06, "In155–O115": 2.32}, "stiff_vibrations_per_cm": [3598], "bonded_neighbours_Å": {"O115": "H136 0.97, Al111 1.86, Al101 2.02, In155 2.32", "O125": "Al111 1.78, Al104 1.88, In155 2.06", "In155": "O125 2.06, O190 2.18, O186 2.19, O172 2.20, O176 2.21, O115 2.32"}, "bader_charges_e": {"O115": -1.47, "O125": -1.49, "In155": 2.04}, "hirshfeld_charges_e": {"O115": -0.24, "O125": -0.37, "In155": 0.69}, "gap_eV": {"r²SCAN+rVV10": 3.27, "HSE06-D3(BJ)": 4.34}, "band_edges_from_the_vacuum_eV": {"r²SCAN+rVV10": {"highest_filled": -5.33, "lowest_empty": -2.06}, "HSE06-D3(BJ)": {"highest_filled": -6.01, "lowest_empty": -1.67}}, "dipole_e_Å": 0.76}, {"state": "the leaving gas", "is": "a molecule of C₅H₈O₂", "lengths_Å": {"H145–O158": 1.03}, "stiff_vibrations_per_cm": [1336, 1552, 1630, 2596], "bonded_neighbours_Å": {"H145": "O158 1.03", "O158": "H145 1.03, C157 1.32", "O162": "C160 1.25"}, "bader_charges_e": {"H145": 0.67, "O158": -1.22, "O162": -1.19}, "hirshfeld_charges_e": {"H145": 0.11, "O158": -0.17, "O162": -0.23}, "homo_lumo_gap_eV": {"r²SCAN+rVV10": 4.07, "HSE06-D3(BJ)": 4.95}}]}, "structures": {"about": "Positions in Å of the reacting groups and the atoms that hold them, with the vacuum along +z. The slab is periodic in its plane, so two bonded atoms may be printed a cell apart. The minima and saddles are r²SCAN+rVV10's.", "the path's start": "Al101 7.15 -1.08 11.36; Al104 10.80 2.07 11.37; Al111 8.10 1.58 11.70; O115 6.92 0.55 12.76; O125 9.61 1.05 12.59; O129 8.46 -1.58 12.60; H136 6.02 0.94 12.62; H145 9.70 1.37 13.50; In155 7.16 0.60 14.97; C156 10.10 4.01 15.76; C157 8.76 3.35 15.57; O158 8.77 2.18 15.08; C159 7.61 4.09 15.90; C160 6.31 3.68 15.63; C161 5.15 4.60 15.92; O162 5.99 2.56 15.11; H163 10.13 4.59 16.69; H164 10.30 4.70 14.93; H165 10.89 3.26 15.78; H166 7.75 5.07 16.35; H167 5.47 5.57 16.32; H168 4.57 4.76 15.01; H169 4.49 4.12 16.65; C170 2.76 -0.14 15.97; C171 4.23 0.14 16.15; O172 4.90 0.23 15.08; C173 4.72 0.29 17.46; C174 6.04 0.56 17.86; C175 6.32 0.75 19.32; O176 7.06 0.66 17.11; H177 2.63 -0.98 15.27; H178 2.25 -0.36 16.90; H179 2.28 0.74 15.52; H180 3.99 0.21 18.25; H181 5.44 0.62 19.95; H182 7.09 0.04 19.63; H183 6.73 1.75 19.47; C184 6.65 -3.87 15.77; C185 7.40 -2.59 15.56; O186 6.71 -1.61 15.12; C187 8.77 -2.53 15.85; C188 9.57 -1.41 15.59; C189 11.06 -1.50 15.84; O190 9.17 -0.30 15.12; H191 6.14 -4.15 14.84; H192 7.29 -4.69 16.10; H193 5.87 -3.71 16.52; H194 9.24 -3.42 16.25; H195 11.57 -1.42 14.87; H196 11.34 -2.42 16.34; H197 11.36 -0.64 16.44", "the saddle": "Al101 7.18 -1.03 11.35; Al104 10.78 2.07 11.46; Al111 8.16 1.60 11.71; O115 7.04 0.47 12.67; O125 9.57 1.14 12.76; O129 8.63 -1.50 12.56; H136 6.27 1.03 12.85; H145 10.37 1.76 13.99; In155 8.48 0.20 14.39; C156 12.23 1.48 15.85; C157 11.23 2.56 15.68; O158 10.24 2.35 14.82; C159 11.22 3.72 16.41; C160 10.26 4.79 16.23; C161 10.12 5.75 17.40; O162 9.55 4.95 15.24; H163 11.72 0.56 16.14; H164 13.00 1.74 16.58; H165 12.69 1.28 14.87; H166 11.94 3.81 17.21; H167 11.07 5.92 17.92; H168 9.71 6.70 17.05; H169 9.42 5.31 18.12; C170 6.32 3.83 15.93; C171 7.12 2.56 16.04; O172 7.03 1.74 15.06; C173 7.91 2.39 17.18; C174 8.77 1.31 17.39; C175 9.53 1.20 18.68; O176 8.99 0.37 16.56; H177 5.39 3.67 15.37; H178 6.07 4.24 16.91; H179 6.94 4.57 15.41; H180 7.85 3.14 17.95; H181 9.28 2.01 19.38; H182 9.31 0.24 19.15; H183 10.60 1.23 18.47; C184 6.45 -3.50 15.81; C185 7.57 -2.54 15.53; O186 7.20 -1.41 15.07; C187 8.89 -2.96 15.78; C188 10.08 -2.28 15.48; C189 11.39 -2.93 15.84; O190 10.19 -1.16 14.89; H191 6.00 -3.82 14.86; H192 6.78 -4.39 16.35; H193 5.67 -2.99 16.38; H194 9.00 -3.93 16.24; H195 12.07 -2.95 14.98; H196 11.27 -3.95 16.23; H197 11.87 -2.32 16.61", "the path's end": "Al101 7.19 -1.03 11.37; Al104 10.74 2.07 11.46; Al111 8.14 1.60 11.68; O115 7.07 0.49 12.69; O125 9.57 1.15 12.67; O129 8.63 -1.51 12.55; H136 6.29 1.04 12.89; H145 11.58 1.79 13.99; In155 8.66 0.47 14.41; C156 13.12 2.16 15.95; C157 11.80 2.81 15.69; O158 11.05 2.24 14.77; C159 11.37 3.92 16.36; C160 10.21 4.71 16.02; C161 9.86 5.84 16.96; O162 9.50 4.52 15.03; H163 12.97 1.10 16.18; H164 13.67 2.64 16.76; H165 13.72 2.21 15.04; H166 11.99 4.27 17.19; H167 10.71 6.18 17.56; H168 9.44 6.68 16.40; H169 9.09 5.48 17.65; C170 6.09 3.82 16.03; C171 7.08 2.68 16.08; O172 7.11 1.92 15.07; C173 7.88 2.56 17.22; C174 8.91 1.63 17.37; C175 9.68 1.58 18.67; O176 9.27 0.78 16.50; H177 5.20 3.55 15.46; H178 5.80 4.15 17.03; H179 6.59 4.66 15.53; H180 7.70 3.26 18.03; H181 9.41 2.39 19.35; H182 9.48 0.62 19.16; H183 10.75 1.62 18.46; C184 6.49 -3.17 15.85; C185 7.65 -2.25 15.58; O186 7.34 -1.11 15.13; C187 8.95 -2.73 15.82; C188 10.16 -2.11 15.50; C189 11.46 -2.80 15.83; O190 10.29 -0.99 14.90; H191 6.13 -3.57 14.90; H192 6.76 -4.02 16.49; H193 5.67 -2.61 16.31; H194 9.02 -3.71 16.29; H195 12.09 -2.89 14.94; H196 11.30 -3.79 16.27; H197 12.00 -2.18 16.55"}, "notes_on_the_results": {"doubts": ["Intermediate 1 lies 0.42 eV above the path's start. No path up to it was converged, so a higher saddle may lie there.", "In the saddle the molecule comes within 2.6 Å of its periodic image, so the values are those of a crowded layer."]}, "run_times": ["search for the step's paths with the learned potential PET-MAD and D3(BJ) (197 atoms): 10,103 s on 16 vCPUs (AMD EPYC).", "first guesses at the step's saddles with the learned potential PET-MAD and D3(BJ) (197 atoms): 1,294 s on 16 vCPUs (AMD EPYC).", "searches for saddles and their ends with a learned potential, and not DFT, 3 runs (197 atoms): 60 to 579 s each on one shared H100.", "turning groups about their bonds, with no energies: 4 s on 4 vCPUs (AMD EPYC).", "relaxations with a learned potential, and not DFT, 2 runs (182 to 197 atoms): 63 to 100 s each on one shared H100.", "checks of the proposed structures with the learned potential PET-MAD and D3(BJ), 2 runs (197 atoms): 142 to 935 s each on 8 vCPUs (AMD EPYC).", "r²SCAN+rVV10 relaxation in VASP, with the learned potential PET-MAD choosing the steps, 13 runs (154 to 197 atoms): 541 to 2,196 s each on 32 vCPUs (AMD EPYC, Intel Xeon).", "r²SCAN+rVV10 single point in VASP, after a rough start in RPBE, 23 runs (154 to 197 atoms): 422 to 3,384 s each on 32 vCPUs (AMD EPYC, Intel Xeon).", "r²SCAN+rVV10 relaxation of a molecule in VASP, with the learned potential PET-MAD choosing the steps, 5 runs (15 to 43 atoms): 325 to 3,782 s each on 8 vCPUs (AMD EPYC, Intel Xeon).", "r²SCAN+rVV10 single point of a molecule in VASP, after a rough start in RPBE, 5 runs (15 to 43 atoms): 135 to 4,998 s each on 8 vCPUs (AMD EPYC, Intel Xeon).", "r²SCAN+rVV10 search for saddles and their ends in VASP, with the learned potential PET-MAD choosing the steps, 3 runs (197 atoms): 8,087 to 22,661 s each on 32 vCPUs (AMD EPYC, Intel Xeon).", "search for the lowest product with the learned potential PET-MAD and D3(BJ) (197 atoms): 803 s on 16 vCPUs (Intel Xeon).", "relaxations with the learned potential PET-MAD and D3(BJ) (182 atoms): 487 s on 16 vCPUs (AMD EPYC).", "rev-vdW-DF2 single point in VASP, after a rough start in RPBE, 6 runs (154 to 197 atoms): 317 to 921 s each on 16 vCPUs (AMD EPYC, Intel Xeon).", "RPBE single point in VASP, after a rough start in RPBE, 6 runs (154 to 197 atoms): 256 to 682 s each on 16 vCPUs (AMD EPYC).", "HSE06-D3(BJ) single point in VASP, after a rough start in RPBE, 6 runs (154 to 197 atoms): 426 to 1,378 s each on 32 vCPUs (AMD EPYC, Intel Xeon).", "rev-vdW-DF2 single point of a molecule in VASP, after a rough start in RPBE, 2 runs (15 to 43 atoms): 794 to 5,646 s each on 8 vCPUs (AMD EPYC).", "RPBE single point of a molecule in VASP, after a rough start in RPBE, 2 runs (15 to 43 atoms): 154 to 1,364 s each on 8 vCPUs (AMD EPYC).", "HSE06-D3(BJ) single point of a molecule in VASP, after a rough start in RPBE, 2 runs (15 to 43 atoms): 79 to 275 s each on 8 vCPUs (AMD EPYC, Intel Xeon).", "r²SCAN+rVV10 force constants by finite differences in VASP, 5 runs (154 to 197 atoms): 3,361 to 16,472 s each on 32 vCPUs (AMD EPYC, Intel Xeon).", "r²SCAN+rVV10 force constants by finite differences in VASP, 2 runs (15 to 43 atoms): 1,793 to 12,712 s each on 8 vCPUs (AMD EPYC)."]}